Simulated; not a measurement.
{"material": "amorphous Sr₀.₆Si₀.₄O₁.₄ on 4H-SiC", "family": "amorphous insulators on GaN and silicon carbide", "design": {"channel": "4H-SiC", "host": "Sr", "guest": "Si", "share": 0.4, "nitrogen": 0}, "what": "one cell of amorphous Sr₀.₆Si₀.₄O₁.₄", "formula": "Sr27O63Si18", "method": "Quenched from the melt with the learned potential PET-MAD, which also gave the vibrations, and relaxed with its cell in r²SCAN (our DFT code). The gap with vibrations is from one snapshot, so its difference from the gap at rest is noisy. A gap is at Γ. It passes over one filled level for every 20 anions, and up to as many empty ones that are spread over fewer than ten atoms. The optical permittivity is from r²SCAN in VASP.", "check_against_measurements": {"summary": "Barriers for holes were compared with 18 photoemission values from three groups, mostly of simple oxides on GaN. A change of insulator within one group's values was 0.63 eV off, against 1.03 eV for predicting no change, but among the metal oxides alone it was hardly better than predicting no change. Barriers for electrons failed the same check (1.6 eV off, no better than no change), and oxynitrides, the interface's own dipole and the other properties are unchecked.", "properties": {"barrier for holes": {"bar": "missed, with an error in a change of 0.63 eV, where 0.5 was allowed and predicting no change gives 1.03", "least_change_taken_as_resolved": "0.65 eV"}}, "failed": {"barrier for electrons": "an error in a change of 1.63 eV, against a bar of 0.50 and 1.60 for predicting no change"}}, "known_limit": "Against 12 measured cases on GaN and SiC, ten of this method's conduction edges were within about 0.8 eV, as often high as low. MgO's was about 3 eV too low, and that of an oxide of Al and Ti 1.5 eV too high. So a change in the barrier for electrons between insulators was no better than predicting none.", "caveats": ["By our own rule, a cell is partly crystallised if its cations' strongest Bragg peak is over half a perfect crystal's. Glassy ones have 0.15 to 0.4 of it, and some lie between.", "The hybrid's gaps of these glasses can miss those of real films by about 2 eV either way. Silica's is 9.9 eV against a measured 8.9 (Afanas'ev and Stesmans, 2000), and MgO's barriers on GaN are 2.3 eV for holes and 0.1 for electrons, against a measured 1.2 and 2.8 (Supardan and colleagues, 2019)."], "quench_ps": 13.8, "partly_crystallised": false, "density_g_cm3": 3.798, "optical_permittivity_zz": 2.733, "gap_ev": {"r2scan": 3.901, "hse06": 4.921, "dielectric_dependent_pbe0": 6.705, "dielectric_dependent_pbe0_with_vibrations": 6.595}, "cations": {"Si": {"anions_around": 4.0, "median_bond_angstrom": 1.63}, "Sr": {"anions_around": 6.407, "median_bond_angstrom": 2.58}}, "largest_force_left_ev_angstrom": 0.039, "structure_from_learned_potential": {"lattice_angstrom": [[11.926, 0.0, 0.0], [0.0, 11.926, 0.0], [0.0, 0.0, 11.926]], "sites_fractional": [["Sr", 0.7339, 0.9574, 0.3526], ["Si", 0.5904, 0.3345, 0.2327], ["Sr", 0.4302, 0.3343, 0.022], ["O", 0.1372, 0.6025, 0.9199], ["Si", 0.8596, 0.7961, 0.5286], ["O", 0.5764, 0.3345, 0.3694], ["Si", 0.5933, 0.7842, 0.142], ["Sr", 0.1247, 0.2335, 0.684], ["O", 0.178, 0.0615, 0.9699], ["O", 0.4148, 0.5686, 0.3992], ["O", 0.091, 0.3204, 0.1721], ["Sr", 0.1352, 0.8947, 0.1644], ["O", 0.3237, 0.9993, 0.1298], ["O", 0.2684, 0.2877, 0.8504], ["O", 0.905, 0.3641, 0.3334], ["O", 0.3139, 0.6557, 0.6941], ["Sr", 0.0993, 0.677, 0.698], ["O", 0.9159, 0.3685, 0.6169], ["Si", 0.2888, 0.0896, 0.0388], ["Sr", 0.5166, 0.6207, 0.7191], ["Si", 0.8173, 0.4329, 0.2532], ["Si", 0.2453, 0.2065, 0.4073], ["O", 0.983, 0.7925, 0.4706], ["O", 0.9772, 0.0876, 0.6454], ["Sr", 0.315, 0.7043, 0.499], ["O", 0.9218, 0.1101, 0.885], ["O", 0.7997, 0.0778, 0.2074], ["Si", 0.7926, 0.6119, 0.7042], ["Sr", 0.0521, 0.2184, 0.9911], ["O", 0.1233, 0.6276, 0.4963], ["O", 0.7064, 0.0594, 0.856], ["O", 0.8648, 0.5063, 0.1466], ["O", 0.081, 0.8119, 0.9652], ["O", 0.8632, 0.9016, 0.8258], ["O", 0.1998, 0.6954, 0.114], ["Sr", 0.4091, 0.3921, 0.4721], ["O", 0.6334, 0.3039, 0.665], ["Sr", 0.666, 0.8739, 0.7473], ["O", 0.2718, 0.3045, 0.3087], ["Sr", 0.3965, 0.5964, 0.2017], ["Sr", 0.9817, 0.179, 0.2961], ["O", 0.7279, 0.6656, 0.8109], ["O", 0.0144, 0.6298, 0.3072], ["O", 0.709, 0.5513, 0.6177], ["O", 0.9776, 0.3356, 0.826], ["Sr", 0.6512, 0.5297, 0.0046], ["Sr", 0.2782, 0.4959, 0.8098], ["O", 0.605, 0.9153, 0.1751], ["O", 0.905, 0.87, 0.1917], ["O", 0.2747, 0.4342, 0.1298], ["O", 0.501, 0.792, 0.8473], ["Sr", 0.8226, 0.6892, 0.2511], ["Sr", 0.0758, 0.5296, 0.1309], ["O", 0.7265, 0.3413, 0.2014], ["O", 0.7545, 0.5161, 0.3416], ["O", 0.1909, 0.097, 0.3504], ["O", 0.5386, 0.2228, 0.1714], ["O", 0.7689, 0.7675, 0.4349], ["O", 0.389, 0.1226, 0.944], ["O", 0.6976, 0.7284, 0.0699], ["Sr", 0.1318, 0.9541, 0.4984], ["Si", 0.2257, 0.3193, 0.1804], ["O", 0.3584, 0.9052, 0.4972], ["O", 0.4492, 0.5913, 0.9357], ["Si", 0.4898, 0.8997, 0.5357], ["Sr", 0.8098, 0.224, 0.7484], ["Si", 0.3415, 0.1766, 0.8207], ["O", 0.8995, 0.54, 0.7579], ["O", 0.8302, 0.921, 0.5796], ["O", 0.101, 0.4593, 0.6879], ["O", 0.0026, 0.0598, 0.1285], ["O", 0.4595, 0.2169, 0.7592], ["O", 0.1644, 0.7994, 0.3568], ["Si", 0.9742, 0.4274, 0.7265], ["Sr", 0.6309, 0.0782, 0.0658], ["Si", 0.1787, 0.7166, 0.9812], ["Sr", 0.0709, 0.969, 0.8178], ["O", 0.4739, 0.7632, 0.0714], ["O", 0.8633, 0.7127, 0.6374], ["O", 0.1617, 0.274, 0.4909], ["Sr", 0.4052, 0.023, 0.312], ["O", 0.1486, 0.8639, 0.6739], ["O", 0.9329, 0.0403, 0.4313], ["O", 0.5802, 0.7078, 0.2523], ["O", 0.8171, 0.969, 0.0225], ["O", 0.5716, 0.3797, 0.8717], ["Si", 0.0728, 0.7093, 0.3995], ["Si", 0.5316, 0.3389, 0.7483], ["Si", 0.4339, 0.7271, 0.9447], ["Sr", 0.7464, 0.3705, 0.4994], ["O", 0.5583, 0.9729, 0.4418], ["O", 0.2714, 0.215, 0.1019], ["O", 0.2697, 0.0912, 0.7455], ["O", 0.3001, 0.765, 0.9291], ["O", 0.368, 0.1816, 0.4598], ["O", 0.5267, 0.7701, 0.5618], ["Si", 0.8811, 0.0528, 0.5552], ["Si", 0.8285, 0.0143, 0.8924], ["O", 0.4479, 0.4262, 0.6847], ["O", 0.7708, 0.1334, 0.56], ["Si", 0.8847, 0.9951, 0.1422], ["Sr", 0.8698, 0.763, 0.9655], ["Sr", 0.045, 0.4444, 0.4645], ["Sr", 0.3356, 0.8802, 0.7426], ["Sr", 0.5486, 0.1418, 0.5696], ["Sr", 0.609, 0.6306, 0.4307], ["O", 0.5091, 0.9661, 0.6545], ["O", 0.537, 0.4418, 0.1617]]}, "structure_after_r2scan": {"lattice_angstrom": [[11.82, 0.03, -0.288], [0.03, 12.104, 0.104], [-0.288, 0.104, 11.862]], "sites_fractional": [["Sr", 0.7288, 0.9638, 0.3521], ["Si", 0.5927, 0.3315, 0.2345], ["Sr", 0.4301, 0.3332, 0.0214], ["O", 0.1342, 0.6018, 0.916], ["Si", 0.8601, 0.7986, 0.5273], ["O", 0.5774, 0.3312, 0.3703], ["Si", 0.592, 0.7831, 0.1387], ["Sr", 0.1284, 0.2333, 0.6876], ["O", 0.1764, 0.0679, 0.9601], ["O", 0.4161, 0.5681, 0.399], ["O", 0.0888, 0.3191, 0.1665], ["Sr", 0.1348, 0.8873, 0.1621], ["O", 0.3179, 0.9984, 0.1311], ["O", 0.2794, 0.2879, 0.8482], ["O", 0.9169, 0.3719, 0.3314], ["O", 0.3145, 0.6554, 0.6929], ["Sr", 0.102, 0.6786, 0.6966], ["O", 0.9184, 0.3676, 0.617], ["Si", 0.2868, 0.0909, 0.0383], ["Sr", 0.5171, 0.6175, 0.7217], ["Si", 0.8186, 0.4378, 0.256], ["Si", 0.2466, 0.2116, 0.4131], ["O", 0.9804, 0.7903, 0.4666], ["O", 0.9789, 0.0905, 0.6507], ["Sr", 0.317, 0.7034, 0.4955], ["O", 0.9142, 0.1069, 0.8865], ["O", 0.8, 0.0754, 0.2041], ["Si", 0.7952, 0.6125, 0.7023], ["Sr", 0.0457, 0.2139, 0.9931], ["O", 0.1248, 0.6297, 0.4958], ["O", 0.6965, 0.0568, 0.8493], ["O", 0.8534, 0.5112, 0.1447], ["O", 0.0779, 0.8074, 0.9653], ["O", 0.8568, 0.9025, 0.8266], ["O", 0.2043, 0.6881, 0.1132], ["Sr", 0.4153, 0.3918, 0.474], ["O", 0.6339, 0.3078, 0.6668], ["Sr", 0.6616, 0.8664, 0.7467], ["O", 0.2722, 0.3046, 0.3097], ["Sr", 0.398, 0.5921, 0.1968], ["Sr", 0.9765, 0.1825, 0.2919], ["O", 0.7331, 0.6656, 0.8077], ["O", 0.0134, 0.6335, 0.301], ["O", 0.7081, 0.5528, 0.6155], ["O", 0.9819, 0.3353, 0.8286], ["Sr", 0.6562, 0.5272, 0.0149], ["Sr", 0.2795, 0.4952, 0.8107], ["O", 0.6073, 0.9108, 0.1734], ["O", 0.9073, 0.8687, 0.1937], ["O", 0.2743, 0.4292, 0.1253], ["O", 0.4979, 0.7866, 0.8455], ["Sr", 0.8179, 0.6933, 0.253], ["Sr", 0.0714, 0.5274, 0.1303], ["O", 0.7302, 0.3406, 0.21], ["O", 0.7576, 0.5173, 0.3449], ["O", 0.187, 0.105, 0.3576], ["O", 0.5425, 0.2215, 0.1713], ["O", 0.7632, 0.7745, 0.433], ["O", 0.3928, 0.1218, 0.9517], ["O", 0.6945, 0.7308, 0.0661], ["Sr", 0.1303, 0.954, 0.4937], ["Si", 0.225, 0.317, 0.178], ["O", 0.3536, 0.9048, 0.4928], ["O", 0.4474, 0.5903, 0.9383], ["Si", 0.4871, 0.9003, 0.5346], ["Sr", 0.8144, 0.2232, 0.7454], ["Si", 0.3507, 0.1767, 0.8226], ["O", 0.9036, 0.5385, 0.7557], ["O", 0.8384, 0.9221, 0.5774], ["O", 0.1035, 0.4599, 0.6905], ["O", 0.0028, 0.0556, 0.1297], ["O", 0.4708, 0.2164, 0.7689], ["O", 0.1609, 0.8009, 0.356], ["Si", 0.9776, 0.4269, 0.7278], ["Sr", 0.6221, 0.0737, 0.06], ["Si", 0.1771, 0.7123, 0.9797], ["Sr", 0.0622, 0.9655, 0.8162], ["O", 0.4684, 0.765, 0.0685], ["O", 0.8643, 0.7132, 0.6359], ["O", 0.1702, 0.2813, 0.4967], ["Sr", 0.3974, 0.035, 0.3159], ["O", 0.1438, 0.8658, 0.6737], ["O", 0.9338, 0.0473, 0.4331], ["O", 0.584, 0.7022, 0.247], ["O", 0.8116, 0.9664, 0.0218], ["O", 0.5794, 0.3821, 0.8767], ["Si", 0.0707, 0.7108, 0.3967], ["Si", 0.5362, 0.3397, 0.753], ["Si", 0.4301, 0.7239, 0.9419], ["Sr", 0.7453, 0.3724, 0.4995], ["O", 0.5549, 0.9743, 0.4433], ["O", 0.2705, 0.2125, 0.1033], ["O", 0.2804, 0.0938, 0.743], ["O", 0.2945, 0.7616, 0.9237], ["O", 0.3728, 0.184, 0.4653], ["O", 0.5282, 0.7727, 0.562], ["Si", 0.883, 0.0546, 0.5561], ["Si", 0.8202, 0.0127, 0.8915], ["O", 0.4469, 0.4255, 0.6889], ["O", 0.7695, 0.1311, 0.5595], ["Si", 0.884, 0.9921, 0.1426], ["Sr", 0.8671, 0.7624, 0.9665], ["Sr", 0.051, 0.4472, 0.47], ["Sr", 0.3344, 0.8847, 0.7403], ["Sr", 0.5527, 0.1387, 0.5792], ["Sr", 0.6105, 0.6347, 0.4323], ["O", 0.506, 0.9637, 0.6546], ["O", 0.538, 0.4386, 0.1621]]}, "run_times": ["r²SCAN and HSE06 on the channel's crystal in our DFT code (8 atoms): 8 s on 16 vCPUs (Intel Xeon).", "melt, quench and vibrations of the glass with PET-MAD, 6 runs (108 atoms): 1,565 to 3,192 s each on 4 vCPUs (AMD EPYC).", "r²SCAN relaxation of the glass in our DFT code, 6 runs (108 atoms): 127 to 496 s each on 16 vCPUs (AMD EPYC, Intel Xeon).", "levels of the glass in our DFT code, once with HSE06 and twice with dielectric-dependent PBE0, 6 runs (108 atoms): 203 to 370 s each on 16 vCPUs (AMD EPYC, Intel Xeon).", "melt and quench of the insulator on the channel with PET-MAD, 10 runs (281 atoms): 1,185 to 1,636 s each on 16 vCPUs (AMD EPYC).", "r²SCAN relaxation of the stack in our DFT code, 10 runs (377 atoms): 220 to 976 s each on 16 vCPUs (Intel Xeon)."]}